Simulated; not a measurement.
{"formula": "CsNH2SO3", "space_group": "P2_1/c", "property": "dielectric response", "method": {"name": "r²SCAN perturbation theory, at 0 K", "program": "dft"}, "notes": ["Harmonic stretches of bonds to H lie several per cent above the real ones.", "Any group that turns in the real crystal, and would add to the static permittivity, is held here in one orientation.", "The indices and the reflectance, at normal incidence, hold well below the gap and above the vibrations, and the polarisability is by Clausius and Mossotti's relation. A single permittivity is a mean over directions, and the single index and the reflectance follow from the mean electronic permittivity. The principal indices are listed lowest first, and the birefringence is their spread.", "Tensors have x along a and y in the plane of a and b, and a Born tensor is that of the atom at its site's listed position, with a row for each direction of the field. An element's sites are numbered in the structure's order.", "The listed frequencies are harmonic, at Γ and transverse, with each degenerate set given once. Stability away from Γ wasn't calculated.", "The remaining notes are on the crystal's structure and ground state.", "The gap in r²SCAN is typically 20 to 30% too narrow, by our tests."], "caution": "The crystal's structure or ground state is in some doubt; see the notes after the results.", "values": {"static_permittivity": 5.46, "electronic_permittivity": 2.36, "ionic_permittivity": 3.1, "refractive_index": 1.54, "principal_refractive_indices": [1.525, 1.54, 1.542], "birefringence": 0.017, "reflectance_below_the_gap": 0.045, "electronic_polarisability_Å3_per_formula_unit": 8.82, "static_permittivity_tensor": [[5.4, 0, -0.23], [0, 5.3, 0], [-0.23, 0, 5.67]], "electronic_permittivity_tensor": [[2.36, 0, -0.02], [0, 2.38, 0], [-0.02, 0, 2.34]], "born_charges_e": [{"site": "Cs", "mean": 1.37, "tensor": [[1.39, -0.04, 0.05], [0.01, 1.44, -0.03], [0.05, -0.03, 1.27]]}, {"site": "N", "mean": -1.12, "tensor": [[-0.84, 0, 0.14], [0.05, -1.09, 0.27], [0.12, 0.28, -1.44]]}, {"site": "H1", "mean": 0.43, "tensor": [[0.35, -0.05, -0.24], [-0.05, 0.32, 0.22], [-0.27, 0.22, 0.63]]}, {"site": "H2", "mean": 0.36, "tensor": [[0.55, 0.09, 0], [0.14, 0.36, -0.03], [0.03, 0.02, 0.17]]}, {"site": "S", "mean": 3.13, "tensor": [[3.17, 0, -0.09], [-0.05, 3.31, 0.09], [-0.04, -0.11, 2.92]]}, {"site": "O1", "mean": -1.34, "tensor": [[-1.92, 0.41, -0.12], [0.46, -1.13, -0.01], [-0.19, 0.04, -0.97]]}, {"site": "O2", "mean": -1.37, "tensor": [[-1.15, 0.19, 0.2], [0.24, -1.47, -0.55], [0.17, -0.48, -1.5]]}, {"site": "O3", "mean": -1.46, "tensor": [[-1.55, 0.57, 0.05], [0.6, -1.74, -0.08], [0.13, -0.2, -1.08]]}], "infrared_active_frequencies_cm-1": [44, 44, 58, 68, 76, 82, 88, 95, 97, 106, 116, 123, 138, 149, 175, 390, 399, 403, 405, 539, 541, 550, 554, 561, 576, 583, 592, 799, 800, 948, 968, 1038, 1055, 1140, 1142, 1180, 1182, 1243, 1253, 1625, 1626, 3325, 3346, 3421, 3430], "permittivity_that_each_adds": [0.01, 0.05, 0.01, 0.85, 0.05, 0.57, 0.5, 0.0, 0.15, 0.27, 0.01, 0.02, 0.07, 0.05, 0.06, 0.0, 0.01, 0.03, 0.0, 0.01, 0.02, 0.0, 0.0, 0.05, 0.0, 0.0, 0.01, 0.04, 0.03, 0.0, 0.01, 0.02, 0.01, 0.02, 0.02, 0.02, 0.02, 0.04, 0.02, 0.0, 0.0, 0.01, 0.0, 0.0, 0.01], "other_optical_frequencies_cm-1": [41, 45, 48, 48, 60, 63, 73, 83, 84, 92, 104, 106, 112, 115, 127, 132, 166, 167, 388, 393, 402, 403, 535, 540, 550, 560, 560, 570, 579, 583, 784, 799, 945, 974, 1032, 1046, 1135, 1147, 1175, 1183, 1254, 1268, 1630, 1638, 3324, 3339, 3421, 3426], "highest_polar_longitudinal_frequency_cm-1": 3443}, "structure": {"cell": {"a": 8.231, "b": 7.61, "c": 8.431, "beta": 116.14}, "sites": [["Cs", "4e", 0.1846, 0.1449, 0.4433], ["N", "4e", 0.3573, 0.5325, 0.6443], ["H", "4e", 0.3663, 0.6084, 0.7481], ["H", "4e", 0.4841, 0.0104, 0.1693], ["S", "4e", 0.277, 0.6509, 0.4605], ["O", "4e", 0.105, 0.7209, 0.4431], ["O", "4e", 0.2581, 0.525, 0.3218], ["O", "4e", 0.4064, 0.7089, 0.9764]], "relaxed_in": "r²SCAN", "starting_structure": "a measured one from the Crystallography Open Database"}, "ground_state": {"method": "r²SCAN", "program": "dft", "energy_above_hull_meV_per_atom": 60, "magnetic_order": "none"}, "notes_on_the_results": {"notes": ["Of the 3.10 that the ions add to the mean permittivity, 0.85 comes from the vibration at 68 cm⁻¹ (kinetic energy 41% Cs, 30% O and 18% S), 0.57 from that at 82 cm⁻¹ (50% O, 29% Cs and 13% S) and 0.50 from that at 88 cm⁻¹ (45% O, 32% Cs and 19% S). The polar vibrations' mean frequency, weighted by what each adds and taken over inverse squares, is 88 cm⁻¹. That leaves out those under 68 cm⁻¹, which together add only 0.06.", "The lowest optical vibration's kinetic energy is 90% Cs, and the highest one's 92% H.", "The structure's symmetry forbids piezoelectricity.", "The remaining notes are on the crystal's structure and ground state.", "Learned potentials relaxed some other structures of this formula and put them higher, and DFT didn't calculate them, so one may still be lower."], "on_the_method": {"known_error": "In our tests against measurements, in r²SCAN, electronic permittivities of main-group and closed-shell compounds were typically 4% too high (65 crystals), and static ones under 20 were 4% off (85, mostly measured at room temperature), but no tested crystal was molecular or hydrogen-bonded."}}, "run_times": {"this_property": ["r²SCAN DFPT Γ-point phonons, permittivity and Born charges with their ground state (32 atoms, 3×3×3 k-mesh, further k-points of its own for the field's response): 76 s on 16 vCPUs (AMD EPYC)."]}}